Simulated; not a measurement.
{"material": "amorphous Sb₂₆Te₅₃Se₂₁", "family": "selector and phase-change alloys", "design": {"base": "Te", "second": "Se", "second_percent": 21, "third": "Sb", "third_percent": 26, "fourth": null, "fourth_percent": 0}, "nominal_atomic_percent": {"Sb": 26.0, "Se": 21.0, "Te": 53.0}, "method": "One cell of this glass, which learned potentials quenched from the melt and DFT then relaxed. One cell's values scatter about the glass's. The melts were cooled under a load, which was chosen to bring six trial glasses near their measured densities. So fast a quench leaves more disorder than a real glass has, and the composition may really crystallise or unmix. VASP then calculated the cells in r²SCAN+rVV10 at one k-point, without spin. A cell counts as relaxed if no force is over 0.15 eV/Å. A learned potential proposes how the ions follow a strain or a field, and directions in which it slides are pinned. That can leave one cell's modulus a fifth too high. The moduli are Voigt's averages, an upper bound. Neighbours are counted within 0.4 Å of the sum of their covalent radii but not across four-membered rings, and their means are over the atoms. The mean bond length averages each kind of bond's median. The formation energy is from the elements' crystals and molecules, whose runs had their own cutoff and k-meshes, with no correction. The electrons' responses are plain r²SCAN's. The spectrum is of independent electrons on a finer mesh, with the empty bands raised by HSE06's shift. Tauc's line is fitted where α is 100,000 to 400,000 per cm. The index is at 1550 nm, from that spectrum alone. The index leaves out the defects' absorption, below the Tauc gap or under 0.25 eV in r²SCAN. A nearly gapless cell's index can be a fifth from the others'.", "check_against_measurements": {"summary": "Against measurements on chalcogenide films and glasses, this method's mean error, and its root-mean-square error in a change, were: density 3% low and 4% (32 cases, and 1 with no value); Young's modulus 14% low and 20% (32 cases); index 7% high and 11% (18 cases); dielectric constant κ 4% high and 24% (8 cases, and 2 with no value); Tauc gap 22% low and 29% (27 cases). Over amorphous materials of all sorts, they were 1% high and 2% for 50 bond lengths, and 1% high and 13% for 53 coordination numbers. Between like materials the Tauc gap did no better than predicting no change. There were too few cases to judge dielectric constant κ. No formation energy or thermal conductivity was compared.", "properties": {"density": {"bar": "met", "least_change_taken_as_resolved": "10%"}, "Young's modulus": {"bar": "missed, with an error in a change of 20%, against a bar of 13% and 44% for predicting no change", "least_change_taken_as_resolved": "22%"}, "refractive index": {"bar": "missed, with an error in a change of 11%, against a bar of 3.5% and 22% for predicting no change", "least_change_taken_as_resolved": "13%"}, "mean bond length": {"bar": "missed, with an error in a change of 2.7% among films, against a bar of 2% and 22% for predicting no change", "least_change_taken_as_resolved": "4%"}, "mean coordination number": {"bar": "missed, with an error in a change of 13% (15% among films), against a bar of 10% and 69% for predicting no change", "least_change_taken_as_resolved": "17%"}}, "failed": {"Tauc gap, between like materials": "an error in a change of 29%, against a bar of 9% and 24% for predicting no change"}}, "atoms_in_the_cell": {"Sb": 26, "Se": 21, "Te": 53}, "density_g_per_cm3": 5.697, "youngs_modulus_gpa": 20.421, "mean_coordination": 2.64, "mean_bond_length_angstrom": 2.819, "formation_energy_ev_per_atom": -0.014, "bulk_modulus_gpa": 18.294, "shear_modulus_gpa": 7.771, "failures": [], "structure_from_the_learned_potential": {"cubic_cell_side_angstrom": 14.89, "positions_angstrom": {"Sb": [[5.358, 12.845, 11.148], [0.345, 2.369, 2.292], [6.964, 3.87, 12.759], [14.087, 4.493, 8.16], [5.386, 10.89, 8.039], [12.852, 10.587, 1.451], [10.784, 14.499, 9.052], [11.435, 1.888, 0.493], [11.876, 7.706, 7.477], [2.673, 6.925, 6.282], [6.188, 4.67, 4.578], [8.009, 2.579, 1.677], [8.719, 10.947, 1.431], [14.666, 14.745, 10.265], [1.683, 9.194, 13.813], [7.905, 5.124, 8.286], [4.827, 1.063, 3.74], [12.107, 2.889, 11.095], [6.123, 9.474, 13.716], [11.853, 13.736, 13.0], [0.62, 14.049, 14.68], [0.168, 9.003, 3.763], [9.317, 6.981, 4.548], [3.881, 8.062, 10.601], [2.856, 6.416, 2.233], [0.017, 7.327, 10.775]], "Se": [[2.255, 6.028, 10.307], [4.541, 8.37, 7.967], [6.951, 13.681, 8.921], [6.983, 1.301, 13.433], [12.758, 1.575, 8.927], [12.751, 12.894, 10.655], [3.569, 12.206, 9.368], [14.569, 7.04, 7.749], [11.721, 6.203, 5.11], [5.822, 1.478, 0.612], [14.735, 7.364, 13.588], [3.934, 3.49, 4.042], [14.44, 4.209, 10.744], [5.665, 4.365, 7.095], [7.348, 1.87, 4.128], [2.127, 8.889, 1.824], [5.092, 0.025, 6.132], [6.253, 10.228, 10.506], [1.541, 13.258, 12.065], [9.46, 0.392, 1.312], [4.5, 3.924, 11.672]], "Te": [[8.484, 8.492, 10.784], [2.092, 9.609, 5.666], [13.449, 0.155, 1.793], [14.795, 13.517, 7.334], [14.804, 11.918, 3.374], [10.062, 11.193, 12.599], [11.107, 12.673, 2.009], [13.284, 4.43, 14.36], [3.384, 0.177, 11.792], [1.466, 0.503, 4.093], [8.922, 12.081, 9.088], [5.194, 11.113, 3.883], [14.138, 11.572, 14.016], [12.04, 1.097, 4.909], [2.339, 1.611, 9.298], [12.138, 9.349, 10.126], [8.416, 6.489, 0.326], [10.958, 5.25, 9.242], [14.325, 10.872, 8.064], [2.197, 2.192, 0.234], [9.78, 0.371, 11.713], [12.522, 5.791, 1.79], [8.088, 2.86, 10.202], [9.005, 11.043, 6.311], [3.73, 12.811, 5.732], [1.86, 3.661, 7.329], [13.831, 1.187, 12.775], [0.85, 5.879, 4.177], [4.775, 7.249, 4.333], [6.971, 12.988, 2.997], [1.207, 4.818, 14.327], [6.13, 4.982, 0.7], [6.447, 8.977, 1.58], [4.015, 11.372, 13.526], [10.644, 9.263, 14.535], [10.118, 9.585, 3.705], [3.945, 7.379, 13.676], [6.618, 6.423, 10.859], [11.89, 13.528, 6.173], [14.695, 1.971, 5.854], [9.915, 3.565, 6.616], [5.115, 2.226, 9.857], [4.937, 13.512, 0.184], [9.889, 4.443, 13.832], [11.222, 3.565, 2.851], [8.654, 1.213, 7.534], [9.05, 13.733, 5.312], [11.055, 7.072, 11.445], [12.799, 10.035, 5.883], [7.76, 12.346, 13.802], [2.24, 12.777, 1.876], [1.475, 9.808, 10.856], [8.669, 7.956, 7.126]]}}, "structure_relaxed_by_dft": {"cubic_cell_side_angstrom": 15.004, "positions_angstrom": {"Sb": [[5.59, 12.734, 11.298], [0.508, 2.382, 2.51], [7.014, 3.867, 12.66], [14.095, 4.589, 8.249], [5.411, 11.033, 8.082], [12.818, 10.66, 1.401], [11.01, 14.404, 9.125], [11.406, 2.202, 0.445], [11.956, 7.927, 7.513], [2.391, 6.94, 6.376], [6.109, 4.695, 4.659], [7.923, 2.588, 1.696], [8.747, 11.045, 1.577], [14.684, 14.941, 10.423], [1.6, 9.228, 14.015], [7.858, 5.22, 8.3], [4.854, 1.012, 3.773], [12.256, 2.999, 11.203], [6.099, 9.369, 14.003], [11.814, 13.826, 13.22], [0.494, 14.178, 14.878], [15.003, 9.143, 3.783], [9.353, 7.159, 4.692], [3.712, 8.27, 10.589], [2.678, 6.411, 2.35], [14.935, 7.343, 10.96]], "Se": [[2.228, 6.119, 10.463], [4.321, 8.569, 8.009], [7.004, 13.544, 8.983], [6.967, 1.302, 13.43], [12.9, 1.553, 9.08], [12.896, 12.983, 10.934], [3.669, 12.295, 9.565], [14.692, 7.096, 7.86], [11.661, 6.171, 5.298], [5.822, 1.453, 0.488], [14.933, 7.235, 13.688], [3.886, 3.423, 4.229], [14.57, 4.229, 10.809], [5.602, 4.564, 7.207], [7.329, 1.868, 4.168], [2.008, 8.891, 1.876], [5.214, 14.81, 6.091], [6.303, 10.224, 10.608], [1.647, 13.547, 12.516], [9.488, 0.573, 1.199], [4.681, 3.85, 11.161]], "Te": [[8.581, 8.617, 10.95], [1.957, 9.653, 5.715], [13.396, 0.517, 2.019], [0.281, 13.59, 7.784], [14.917, 12.039, 3.358], [10.031, 11.393, 12.796], [11.124, 12.801, 2.007], [13.52, 4.325, 14.505], [3.585, 0.213, 12.123], [1.619, 0.403, 4.242], [9.075, 12.028, 9.076], [5.171, 11.039, 3.71], [14.078, 11.736, 14.078], [12.088, 1.71, 4.555], [2.632, 1.056, 9.535], [12.203, 9.504, 10.114], [8.396, 6.539, 0.134], [11.196, 5.359, 9.203], [14.346, 11.01, 8.219], [2.202, 1.997, 0.302], [9.696, 0.046, 11.567], [12.629, 6.078, 1.514], [8.35, 2.896, 10.031], [9.065, 11.214, 6.393], [3.785, 12.714, 5.734], [1.995, 3.515, 7.793], [13.767, 1.319, 13.016], [0.638, 5.976, 4.291], [4.577, 7.201, 4.428], [7.208, 12.874, 3.214], [1.337, 4.617, 14.449], [6.043, 5.016, 0.273], [6.487, 8.924, 1.751], [4.029, 11.309, 13.612], [10.868, 9.336, 14.467], [10.389, 9.6, 3.72], [3.881, 7.454, 13.864], [6.796, 6.475, 10.68], [12.341, 14.236, 5.969], [0.328, 2.074, 6.158], [10.377, 3.263, 6.479], [5.539, 1.903, 9.748], [4.847, 13.62, 0.003], [9.884, 4.505, 13.745], [11.112, 4.06, 2.705], [8.954, 1.002, 7.456], [9.606, 14.01, 5.33], [11.169, 7.147, 11.439], [12.777, 10.338, 5.924], [7.688, 12.504, 14.106], [2.243, 12.933, 1.83], [1.358, 9.893, 10.98], [8.837, 8.33, 7.283]]}}, "run_times": ["melt and quench on a learned NEP in LAMMPS, and an anneal on PET-MAD-S 1.6, 6 runs (100 atoms): 1,095 to 1,361 s each on 4 vCPUs (AMD EPYC).", "r²SCAN+rVV10 relaxation in VASP, 5 runs (100 atoms): 1,887 to 5,049 s each on 16 vCPUs (AMD EPYC, Intel Xeon).", "a step, with no result, 4 runs: 126 to 17,070 s each on 16 vCPUs (AMD EPYC).", "r²SCAN+rVV10 elastic constants in VASP, 4 runs (100 atoms): 1,133 to 2,170 s each on 16 vCPUs (AMD EPYC, Intel Xeon).", "HSE06 levels in VASP, 4 runs (100 atoms): 247 to 405 s each on 16 vCPUs (AMD EPYC, Intel Xeon).", "r²SCAN optical spectrum in VASP, 4 runs (100 atoms): 587 to 1,095 s each on 16 vCPUs (AMD EPYC, Intel Xeon).", "r²SCAN+rVV10 elastic constants in VASP, with no result: 1,562 s on 16 vCPUs (AMD EPYC)."]}